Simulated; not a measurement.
{"formula": "C15H10BrFO", "space_group": "P-1", "property": "Bader charges", "method": {"name": "r²SCAN+rVV10, with Bader's analysis of the density", "program": "our DFT code", "known_error": "In our tests on over 100 crystals, our DFT code's and VASP's mean charges of an element differed by 0.01 e in the median, and by about 0.3 e at most, in perchlorates, where our DFT code's match a calculation with all the electrons."}, "notes": ["Sites are numbered by element in the order of the structure's list, and are given only where an element's atoms differ by 0.05 e or more.", "A Bader charge is not an oxidation state: in a salt it's usually smaller, and in an alloy it also counts how the atoms share the space.", "Our own script averages the atoms' charges, and gives any maximum of the density on a bond between two like atoms of a non-metal or metalloid to those atoms.", "The remaining notes are on the crystal's structure and ground state.", "In a crystal of molecules, the gap in r²SCAN+rVV10 was typically 35 to 45% narrower than by G₀W₀ in our tests."], "values": {"mean_charges_e": {"C": 0.07, "H": 0.09, "O": -1.19, "Br": -0.1, "F": -0.69}, "charges_of_unlike_sites_e": {"C1": -0.02, "C2": 0.01, "C3": 0.47, "C4": 0.0, "C5": -0.02, "C6": 0.0, "C7": -0.03, "C8": -0.04, "C9": -0.05, "C10": 0.0, "C11": 0.0, "C12": -0.05, "C13": -0.12, "C14": -0.04, "C15": 1.0}, "mean_basin_volumes_Å3": {"C": 10.4, "H": 5.9, "O": 18.0, "Br": 35.6, "F": 16.8}}, "structure": {"cell": {"a": 5.806, "b": 7.26, "c": 13.895, "alpha": 92.09, "beta": 96.61, "gamma": 92.69}, "sites": [["C", "2i", 0.0067, 0.0651, 0.1713], ["C", "2i", 0.0923, 0.9009, 0.6365], ["C", "2i", 0.1125, 0.0286, 0.3402], ["C", "2i", 0.1642, 0.009, 0.2455], ["C", "2i", 0.1927, 0.5142, 0.2405], ["C", "2i", 0.2034, 0.862, 0.8087], ["C", "2i", 0.2429, 0.5743, 0.1511], ["C", "2i", 0.25, 0.8482, 0.7118], ["C", "2i", 0.3368, 0.7693, 0.9761], ["C", "2i", 0.3583, 0.533, 0.3211], ["C", "2i", 0.3665, 0.3319, 0.7782], ["C", "2i", 0.3726, 0.801, 0.884], ["C", "2i", 0.423, 0.3903, 0.6898], ["C", "2i", 0.4637, 0.6513, 0.1414], ["C", "2i", 0.4731, 0.2846, 0.9535], ["H", "2i", 0.0462, 0.051, 0.0971], ["H", "2i", 0.0228, 0.4527, 0.2482], ["H", "2i", 0.1289, 0.8915, 0.5619], ["H", "2i", 0.1102, 0.5592, 0.0895], ["H", "2i", 0.1666, 0.7817, 1], ["H", "2i", 0.1961, 0.2719, 0.7865], ["H", "2i", 0.3247, 0.9489, 0.2315], ["H", "2i", 0.3182, 0.4891, 0.3912], ["H", "2i", 0.4119, 0.7926, 0.6955], ["H", "2i", 0.4561, 0.2245, 0.1366], ["O", "2i", 0.2687, 0.2759, 0.9695], ["Br", "2i", 0.1971, 0.3701, 0.5786], ["F", "2i", 0.2677, 0.9743, 0.4117]], "relaxed_in": "r²SCAN+rVV10", "starting_structure": "a measured one from the Crystallography Open Database"}, "ground_state": {"method": "r²SCAN+rVV10", "program": "our DFT code", "energy_above_hull_meV_per_atom": 232, "magnetic_order": "none"}, "run_times": {"this_property": ["Our DFT code, r²SCAN+rVV10 single point with Bader charges (56 atoms, 80 k-points): 33 s on 16 vCPUs (AMD EPYC)."]}}